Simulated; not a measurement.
{"formula": "HfNi9Ge2", "space_group": "P4/mmm", "property": "electric field gradients and quadrupole couplings", "method": {"name": "r²SCAN", "program": "our DFT code", "known_error": "In our tests on 74 crystals, 83 quadrupole couplings of various elements lay typically 10% from the measured ones, and within 25% four times in five, though small ones can be far off."}, "notes": ["The gradients are for atoms at rest. Vzz is the tensor's principal value of largest size. A coupling is the size of eQVzz/h, for the isotope's tabulated quadrupole moment Q (Stone, IAEA, INDC(NDS)-0833, 2021). A site's number counts its element's sites in the structure's order.", "Spin–orbit coupling is left out, which can move the gradients at and beside Hf. In our tests it moved some heavy elements' by next to nothing, and Bi's in Bi₂Se₃ by over half.", "The gradient at Ni1, Ni2, Ni3 and Ni4 is less sure than the known error says. In our repeats of gradients over 0.3 × 10²¹ V/m² that passed our other checks, our DFT code's and VASP's sizes differed by over a quarter at 17 of 48 sites of Ni and 12 of 44 of Ir, against 4% of all others."], "caution": "Some of these results are doubtful; see the notes after them.", "structure": {"cell": {"a": 3.606, "c": 10.652}, "sites": [["Hf", "1a", 0, 0, 0], ["Ni", "1c", 0.5, 0.5, 0], ["Ni", "2e", 0, 0.5, 0.5], ["Ni", "2h", 0.5, 0.5, 0.3395], ["Ni", "4i", 0, 0.5, 0.1775], ["Ge", "2g", 0, 0, 0.338]], "relaxed_in": "r²SCAN", "starting_structure": "a calculated one from the Alexandria database"}, "values": {"sites": {"Hf": {"Vzz_1e21_V_per_m2": 5.08, "asymmetry": 0.0, "isotope": "177Hf", "quadrupole_coupling_size_MHz": 414, "highest_NQR_line_MHz": 88.7}, "Ni1": {"Vzz_1e21_V_per_m2": -4.46, "asymmetry": 0.0, "isotope": "61Ni", "quadrupole_coupling_size_MHz": 17.5, "highest_NQR_line_MHz": 8.74}, "Ni2": {"Vzz_1e21_V_per_m2": -5.16, "asymmetry": 0.11, "isotope": "61Ni", "quadrupole_coupling_size_MHz": 20.2, "highest_NQR_line_MHz": 10.1}, "Ni3": {"Vzz_1e21_V_per_m2": -5.04, "asymmetry": 0.0, "isotope": "61Ni", "quadrupole_coupling_size_MHz": 19.7, "highest_NQR_line_MHz": 9.87}, "Ni4": {"Vzz_1e21_V_per_m2": -3.98, "asymmetry": 0.12, "isotope": "61Ni", "quadrupole_coupling_size_MHz": 15.6, "highest_NQR_line_MHz": 7.82}, "Ge": {"Vzz_1e21_V_per_m2": 0.22, "asymmetry": 0.0, "Vzz_axis": "along c", "isotope": "73Ge", "quadrupole_coupling_size_MHz": 1.06, "highest_NQR_line_MHz": 0.177}}}, "ground_state": {"method": "r²SCAN", "program": "our DFT code", "energy_above_hull_meV_per_atom": 15, "magnetic_order": "none"}, "notes_on_the_results": {"notes": ["At Ge, a coarser mesh of k-points changes the gradient by 14%.", "By Löwdin's projections, Ge's p orbital along the axis of Vzz holds 1.04 electrons, and the two across it 1.05 each on average. These counts move charge from anions to cations, so they compare only between sites with like neighbours, and to about 0.03 electron. In our tests an imbalance of under 0.2 electron followed the gradient poorly.", "At Hf, Ni1, Ni2, Ni3 and Ni4, a coarser mesh of k-points may change the gradient by up to a quarter, or by 0.04 × 10²¹ V/m² where it is small."]}, "run_times": {"this_property": ["Our DFT code, r²SCAN single point with electric field gradients (12 atoms, 1,296 k-points): 21 s on 16 vCPUs (AMD EPYC).", "Our DFT code, r²SCAN single point with electric field gradients (12 atoms, 600 k-points): 47 s on 4 vCPUs (AMD EPYC).", "Our DFT code, r²SCAN single point (12 atoms, 600 k-points): 64 s on 4 vCPUs (AMD EPYC).", "Together these used 13 vCPU-minutes."]}}